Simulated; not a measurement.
{"series": "Guests making the same hops into vacancies of amorphous Fe₄₀Ni₄₀B₂₀: hop 1, between sites of Ni", "what_changes": "the guest", "about": "These values are gathered from the members' own records, and the series may have further members that aren't given here. A pair of members is compared in the methods that have both. The methods disagree on it if two put it in opposite orders, each by more than any stated margin, and it's otherwise too close to tell if one is within that margin. Signs are counted likewise. A percentage is null where the mean size is within the margin. Agreement between methods doesn't show that they're right.", "quantities": [{"quantity": "the energy of putting the guest on that site, against both elements, in eV", "methods_and_checks": ["Plane-wave PAW DFT, on paths that a learned potential proposed, in cells of 100 to 120 atoms that learned potentials quenched. The other methods are single points on them, and PBEsol's and RPBE's are scaled to their own volumes. This missed its check. In 16 cases in Pd–Cu–Si and Fe–Ni–B glasses, changes between guests in the main method's mean activation over the host's own atom were set against those in measured activation energies of diffusion (as tabulated by Faupel et al., Rev. Mod. Phys., 2003). They were off by a mean of 0.92 eV, or 105% of their measured size, and 20 of the 45 over 0.3 eV had the right sign. No barrier, binding, substitution energy or vacancy's energy was checked by itself. Sites differ, and one guest's barriers in one host scatter by a median 60% of their mean."], "members": [{"member": "Be"}, {"member": "Si"}, {"member": "P"}, {"member": "Ti"}, {"member": "Fe"}, {"member": "Cu"}, {"member": "Au"}]}, {"quantity": "the guest's binding to the vacancy, positive where they attract, in eV", "methods_and_checks": ["Plane-wave PAW DFT, on paths that a learned potential proposed, in cells of 100 to 120 atoms that learned potentials quenched. The other methods are single points on them, and PBEsol's and RPBE's are scaled to their own volumes. This missed its check. In 16 cases in Pd–Cu–Si and Fe–Ni–B glasses, changes between guests in the main method's mean activation over the host's own atom were set against those in measured activation energies of diffusion (as tabulated by Faupel et al., Rev. Mod. Phys., 2003). They were off by a mean of 0.92 eV, or 105% of their measured size, and 20 of the 45 over 0.3 eV had the right sign. No barrier, binding, substitution energy or vacancy's energy was checked by itself. Sites differ, and one guest's barriers in one host scatter by a median 60% of their mean."], "members": [{"member": "Be"}, {"member": "Si"}, {"member": "P"}, {"member": "Ti"}, {"member": "Fe"}, {"member": "Cu"}, {"member": "Au"}]}, {"quantity": "the hop's barrier, in eV", "methods_and_checks": ["Plane-wave PAW DFT, on paths that a learned potential proposed, in cells of 100 to 120 atoms that learned potentials quenched. The other methods are single points on them, and PBEsol's and RPBE's are scaled to their own volumes. This missed its check. In 16 cases in Pd–Cu–Si and Fe–Ni–B glasses, changes between guests in the main method's mean activation over the host's own atom were set against those in measured activation energies of diffusion (as tabulated by Faupel et al., Rev. Mod. Phys., 2003). They were off by a mean of 0.92 eV, or 105% of their measured size, and 20 of the 45 over 0.3 eV had the right sign. No barrier, binding, substitution energy or vacancy's energy was checked by itself. Sites differ, and one guest's barriers in one host scatter by a median 60% of their mean."], "members": [{"member": "Be"}, {"member": "Si"}, {"member": "P"}, {"member": "Ti"}, {"member": "Fe"}, {"member": "Ni"}, {"member": "Cu"}, {"member": "Au"}]}, {"quantity": "the energy of forming the vacancy beside the guest and making the hop, over that for the host's own atom, in eV", "methods_and_checks": ["Plane-wave PAW DFT, on paths that a learned potential proposed, in cells of 100 to 120 atoms that learned potentials quenched. The other methods are single points on them, and PBEsol's and RPBE's are scaled to their own volumes. This missed its check. In 16 cases in Pd–Cu–Si and Fe–Ni–B glasses, changes between guests in the main method's mean activation over the host's own atom were set against those in measured activation energies of diffusion (as tabulated by Faupel et al., Rev. Mod. Phys., 2003). They were off by a mean of 0.92 eV, or 105% of their measured size, and 20 of the 45 over 0.3 eV had the right sign. No barrier, binding, substitution energy or vacancy's energy was checked by itself. Sites differ, and one guest's barriers in one host scatter by a median 60% of their mean."], "members": [{"member": "Be"}, {"member": "Si"}, {"member": "P"}, {"member": "Ti"}, {"member": "Fe"}, {"member": "Cu"}, {"member": "Au"}]}]}